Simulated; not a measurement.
{"material": "amorphous Sc₀.₉B₀.₁O₁.₅ on GaSb", "family": "amorphous insulators on silicon, germanium and other cubic channels", "design": {"channel": "GaSb", "host": "Sc", "guest": "B", "share": 0.1, "nitrogen": 0}, "what": "one cell of amorphous Sc₀.₉B₀.₁O₁.₅", "formula": "Sc38B4O63", "method": "Quenched from the melt with the learned potential PET-MAD, which also gave the vibrations, and relaxed with its cell in r²SCAN (our DFT code). The gap with vibrations is from one snapshot, so its difference from the gap at rest is noisy. A gap is at Γ. It passes over one filled level for every 20 anions, and up to as many empty ones that are spread over fewer than ten atoms. Our DFT code is version 0.2.0, and VASP is version 6.6.1, in our patched build r10. PET-MAD gives forces in two ways, as the gradient of its energy and by a quicker direct prediction, which needn't agree with it. This cell was quenched with the gradient, and the glasses in the method's own check against measurements with the direct forces. The optical permittivity is from r²SCAN in VASP.", "check_against_measurements": {"summary": "This method failed its check, against internal photoemission from one group on 12 channels and photoemission from seven groups on silicon. Between channels, a change in the insulator's conduction edge over the channel's valence edge was 0.68 eV off (root mean square), where 0.5 was allowed and predicting no change gives 0.70. A change of insulator was 0.69 eV off for electrons, against 0.64, and 0.87 for holes, against 0.92. Without silica, both were about twice as far off as predicting no change. Against internal photoemission, the conduction edges of insulators other than silica lay 0.5 eV too low on silicon, on average, and 0.5 eV too high on germanium. Barriers for holes were 0.7 eV too high on average, and Al₂O₃'s and HfO₂'s on silicon 0.9 to 2.3 eV too high. Nine of the alloy channels weren't compared, SiGe among them. The channel's gap, which the barrier for electrons subtracts, is unchecked, as are the density, the permittivity and the bonds.", "properties": {}}, "caveats": ["By our own rule, a cell is partly crystallised if its cations' strongest Bragg peak is over half a perfect crystal's. Glassy ones have 0.15 to 0.4 of it, and some lie between.", "The hybrid's gaps of these glasses can miss those of real films by about 2 eV either way. Silica's is 9.9 eV against a measured 8.9 (Afanas'ev and Stesmans, 2000)."], "quench_ps": 13.8, "partly_crystallised": false, "density_g_cm3": 3.528, "optical_permittivity_zz": 3.986, "gap_ev": {"r2scan": 4.491, "hse06": 5.703, "dielectric_dependent_pbe0": 6.473, "dielectric_dependent_pbe0_with_vibrations": 6.137}, "cations": {"B": {"anions_around": 3.25, "median_bond_angstrom": 1.394}, "Sc": {"anions_around": 5.868, "median_bond_angstrom": 2.098}}, "largest_force_left_ev_angstrom": 0.029, "structure_from_learned_potential": {"lattice_angstrom": [[10.93, 0.0, 0.0], [0.0, 10.93, 0.0], [0.0, 0.0, 10.93]], "sites_fractional": [["Sc", 0.9025, 0.2231, 0.0554], ["O", 0.513, 0.9591, 0.5703], ["O", 0.2765, 0.3835, 0.9048], ["Sc", 0.3439, 0.317, 0.7247], ["Sc", 0.7976, 0.9836, 0.9212], ["O", 0.56, 0.3098, 0.106], ["O", 0.9549, 0.002, 0.8193], ["Sc", 0.7575, 0.0798, 0.2484], ["O", 0.4648, 0.8286, 0.2669], ["O", 0.0707, 0.2842, 0.156], ["O", 0.8807, 0.0375, 0.0959], ["O", 0.4825, 0.2205, 0.8401], ["O", 0.9498, 0.2077, 0.6362], ["O", 0.9943, 0.7448, 0.0669], ["Sc", 0.2727, 0.9046, 0.2753], ["B", 0.2823, 0.7194, 0.4706], ["Sc", 0.3052, 0.4688, 0.3963], ["O", 0.1125, 0.9925, 0.2353], ["Sc", 0.4045, 0.5309, 0.9171], ["Sc", 0.085, 0.3507, 0.5617], ["O", 0.0676, 0.2129, 0.4058], ["Sc", 0.8784, 0.6216, 0.7156], ["Sc", 0.0881, 0.4081, 0.8503], ["Sc", 0.8021, 0.1977, 0.7451], ["O", 0.7665, 0.7493, 0.7788], ["O", 0.6642, 0.2332, 0.6293], ["O", 0.1203, 0.0276, 0.6123], ["Sc", 0.9091, 0.5827, 0.0819], ["O", 0.9533, 0.5314, 0.2494], ["O", 0.3318, 0.081, 0.3245], ["O", 0.0763, 0.5002, 0.0125], ["O", 0.0499, 0.4979, 0.6927], ["Sc", 0.174, 0.1627, 0.2547], ["Sc", 0.3028, 0.9806, 0.6529], ["O", 0.7529, 0.1648, 0.9336], ["Sc", 0.965, 0.0857, 0.5002], ["O", 0.1157, 0.4514, 0.4068], ["O", 0.3065, 0.5347, 0.0944], ["O", 0.6784, 0.8626, 0.9851], ["Sc", 0.4649, 0.1924, 0.2051], ["B", 0.8065, 0.4364, 0.9051], ["O", 0.803, 0.3965, 0.0266], ["B", 0.5613, 0.4835, 0.3609], ["Sc", 0.3689, 0.0956, 0.9345], ["Sc", 0.3923, 0.6697, 0.1858], ["Sc", 0.3793, 0.2133, 0.4502], ["O", 0.7318, 0.6279, 0.1005], ["Sc", 0.9664, 0.3574, 0.3042], ["O", 0.3815, 0.1574, 0.622], ["O", 0.991, 0.7853, 0.3395], ["Sc", 0.8285, 0.8027, 0.434], ["Sc", 0.3904, 0.8152, 0.8727], ["Sc", 0.9649, 0.8838, 0.1875], ["Sc", 0.5338, 0.5814, 0.6216], ["O", 0.8007, 0.1274, 0.4251], ["O", 0.7304, 0.5212, 0.6008], ["O", 0.5271, 0.7158, 0.7745], ["O", 0.654, 0.7617, 0.5226], ["O", 0.8304, 0.256, 0.2232], ["O", 0.8571, 0.5488, 0.8869], ["O", 0.2693, 0.6559, 0.8795], ["O", 0.5829, 0.493, 0.9531], ["O", 0.3079, 0.1903, 0.0881], ["O", 0.708, 0.0181, 0.7496], ["O", 0.7934, 0.9021, 0.2838], ["O", 0.2423, 0.8324, 0.7329], ["O", 0.0217, 0.7228, 0.7613], ["O", 0.1713, 0.6839, 0.533], ["Sc", 0.0787, 0.1386, 0.7744], ["O", 0.2874, 0.3575, 0.5394], ["O", 0.2945, 0.8535, 0.4537], ["Sc", 0.7035, 0.28, 0.4569], ["Sc", 0.0247, 0.8893, 0.6949], ["O", 0.9037, 0.9094, 0.5577], ["O", 0.4267, 0.4828, 0.732], ["Sc", 0.4943, 0.8291, 0.4522], ["O", 0.3989, 0.9417, 0.0238], ["O", 0.4516, 0.9686, 0.7916], ["O", 0.2363, 0.0721, 0.8246], ["O", 0.2448, 0.7764, 0.1443], ["O", 0.3994, 0.6829, 0.5331], ["O", 0.4814, 0.7104, 0.0195], ["O", 0.1628, 0.2926, 0.7201], ["Sc", 0.5475, 0.1022, 0.691], ["Sc", 0.6511, 0.4696, 0.1454], ["O", 0.6753, 0.4406, 0.337], ["O", 0.8944, 0.6189, 0.5034], ["Sc", 0.639, 0.8496, 0.6929], ["O", 0.5004, 0.4673, 0.4684], ["Sc", 0.6588, 0.6822, 0.935], ["O", 0.5027, 0.5382, 0.263], ["Sc", 0.1805, 0.657, 0.7114], ["Sc", 0.0546, 0.6248, 0.3854], ["Sc", 0.2301, 0.3682, 0.0875], ["B", 0.8249, 0.5104, 0.5191], ["O", 0.8698, 0.3995, 0.4765], ["O", 0.992, 0.2592, 0.8929], ["O", 0.2725, 0.6519, 0.35], ["O", 0.3133, 0.322, 0.286], ["Sc", 0.5487, 0.8933, 0.11], ["O", 0.758, 0.3694, 0.8132], ["O", 0.5439, 0.2203, 0.3772], ["Sc", 0.6176, 0.3015, 0.9342], ["Sc", 0.1627, 0.665, 0.0307], ["O", 0.5903, 0.0595, 0.1725]]}, "structure_after_r2scan": {"lattice_angstrom": [[10.665, 0.0, 0.078], [0.0, 11.153, -0.248], [0.078, -0.248, 10.927]], "sites_fractional": [["Sc", 0.9024, 0.2236, 0.0511], ["O", 0.5107, 0.9516, 0.5687], ["O", 0.2822, 0.3822, 0.9056], ["Sc", 0.3505, 0.3134, 0.7253], ["Sc", 0.7984, 0.9846, 0.9181], ["O", 0.5584, 0.3126, 0.1055], ["O", 0.9555, 0.0075, 0.8089], ["Sc", 0.7602, 0.08, 0.2436], ["O", 0.4635, 0.8302, 0.2703], ["O", 0.0741, 0.2849, 0.1506], ["O", 0.8839, 0.0367, 0.0911], ["O", 0.4871, 0.2146, 0.8358], ["O", 0.956, 0.2047, 0.6289], ["O", 0.989, 0.7406, 0.0646], ["Sc", 0.2667, 0.9059, 0.2862], ["B", 0.2733, 0.721, 0.4776], ["Sc", 0.3097, 0.4685, 0.399], ["O", 0.1004, 0.993, 0.2546], ["Sc", 0.4053, 0.5345, 0.916], ["Sc", 0.0854, 0.3514, 0.5611], ["O", 0.0765, 0.2182, 0.4022], ["Sc", 0.8772, 0.6235, 0.7194], ["Sc", 0.0911, 0.4056, 0.8504], ["Sc", 0.8108, 0.1939, 0.7471], ["O", 0.7657, 0.7553, 0.7786], ["O", 0.6717, 0.2271, 0.6289], ["O", 0.1271, 0.0239, 0.605], ["Sc", 0.9056, 0.5809, 0.0869], ["O", 0.9561, 0.5252, 0.2486], ["O", 0.3297, 0.0816, 0.3162], ["O", 0.0724, 0.502, 0.01], ["O", 0.0525, 0.5003, 0.7], ["Sc", 0.1728, 0.1595, 0.244], ["Sc", 0.3099, 0.9741, 0.6502], ["O", 0.7533, 0.1656, 0.9347], ["Sc", 0.9746, 0.0837, 0.4877], ["O", 0.1169, 0.4549, 0.4124], ["O", 0.3056, 0.5368, 0.0952], ["O", 0.6802, 0.8633, 0.987], ["Sc", 0.4682, 0.1963, 0.2051], ["B", 0.801, 0.4416, 0.9066], ["O", 0.8059, 0.4027, 0.0268], ["B", 0.5643, 0.4867, 0.3637], ["Sc", 0.377, 0.0904, 0.9317], ["Sc", 0.3909, 0.6707, 0.1904], ["Sc", 0.3711, 0.2111, 0.4491], ["O", 0.7254, 0.6316, 0.1098], ["Sc", 0.9681, 0.3581, 0.3035], ["O", 0.3838, 0.1535, 0.6164], ["O", 0.9832, 0.774, 0.3295], ["Sc", 0.8248, 0.8024, 0.4303], ["Sc", 0.3857, 0.8146, 0.873], ["Sc", 0.9602, 0.88, 0.1874], ["Sc", 0.5341, 0.5825, 0.6262], ["O", 0.8082, 0.1327, 0.4185], ["O", 0.7289, 0.5219, 0.6058], ["O", 0.5251, 0.7109, 0.7805], ["O", 0.6507, 0.7546, 0.5266], ["O", 0.8305, 0.2554, 0.2201], ["O", 0.8368, 0.558, 0.8901], ["O", 0.2661, 0.6574, 0.8797], ["O", 0.5818, 0.4914, 0.9582], ["O", 0.3104, 0.1886, 0.085], ["O", 0.7094, 0.0165, 0.7483], ["O", 0.791, 0.9057, 0.285], ["O", 0.2428, 0.8356, 0.7374], ["O", 0.0185, 0.7307, 0.7583], ["O", 0.1544, 0.6999, 0.5367], ["Sc", 0.0849, 0.1379, 0.7651], ["O", 0.2912, 0.3582, 0.5389], ["O", 0.2928, 0.852, 0.4603], ["Sc", 0.7061, 0.2802, 0.459], ["Sc", 0.0264, 0.8885, 0.6819], ["O", 0.9055, 0.9143, 0.5461], ["O", 0.432, 0.4787, 0.7332], ["Sc", 0.4923, 0.817, 0.4536], ["O", 0.3912, 0.9389, 0.0219], ["O", 0.4614, 0.9609, 0.7905], ["O", 0.2448, 0.0773, 0.8186], ["O", 0.2384, 0.7751, 0.1565], ["O", 0.3867, 0.6821, 0.5455], ["O", 0.4799, 0.712, 0.0238], ["O", 0.1659, 0.2926, 0.7158], ["Sc", 0.5532, 0.0998, 0.6834], ["Sc", 0.6468, 0.4733, 0.1464], ["O", 0.678, 0.4396, 0.3345], ["O", 0.8931, 0.6178, 0.5051], ["Sc", 0.6311, 0.85, 0.7001], ["O", 0.5027, 0.4715, 0.4714], ["Sc", 0.6636, 0.6842, 0.9389], ["O", 0.5019, 0.5438, 0.2715], ["Sc", 0.1794, 0.6602, 0.711], ["Sc", 0.0552, 0.6235, 0.3846], ["Sc", 0.2382, 0.3657, 0.0893], ["B", 0.8252, 0.5115, 0.5211], ["O", 0.8716, 0.4003, 0.479], ["O", 0.9915, 0.258, 0.8864], ["O", 0.2685, 0.6491, 0.3577], ["O", 0.3159, 0.3235, 0.2826], ["Sc", 0.5428, 0.8935, 0.1111], ["O", 0.7624, 0.367, 0.8145], ["O", 0.5431, 0.2217, 0.3798], ["Sc", 0.6177, 0.3016, 0.9334], ["Sc", 0.1603, 0.6631, 0.0341], ["O", 0.5898, 0.061, 0.1659]]}, "run_times": ["r²SCAN and HSE06 on the channel's crystal in our DFT code (8 atoms): 64 s on 16 vCPUs (AMD EPYC).", "melt and quench of the insulator on the channel with PET-MAD, 10 runs (265 atoms): 1,085 to 3,326 s each on 16 vCPUs (AMD EPYC, Intel Xeon).", "r²SCAN relaxation of the stack in our DFT code, 10 runs (265 atoms): 311 to 919 s each on 16 vCPUs (AMD EPYC, Intel Xeon).", "melt, quench and vibrations of the glass with PET-MAD, on its energy's gradient, 6 runs (105 atoms): 2,030 to 2,257 s each on 4 vCPUs (Intel Xeon).", "r²SCAN relaxation of the glass in our DFT code, 6 runs (105 atoms): 123 to 347 s each on 16 vCPUs (AMD EPYC).", "levels of the glass in our DFT code, once with HSE06 and twice with dielectric-dependent PBE0, 6 runs (105 atoms): 211 to 444 s each on 16 vCPUs (AMD EPYC, Intel Xeon)."]}